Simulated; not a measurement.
{"formula": "Pd8Si", "space_group": "I4/mmm", "property": "optical response and colour of a metal", "method": {"name": "r²SCAN", "program": "dft", "known_error": "In our tests on 21 metals, its reflectance near 633 nm missed the measured one by 4 percentage points in the median, but by 19 to 28 in copper, TiN and AuAl₂, and in an earlier test by 38 in VN."}, "notes": ["The spectrum is that of independent particles, without local fields or spin–orbit coupling. The free electrons' damping isn't calculated, but taken as 0.1 eV. The transitions between bands are smeared by 0.1 eV, and their lifetimes, which would smooth peaks and dips, are left out.", "A reflectance is a flat surface's at normal incidence, and the colour is that of its mirror reflection in daylight. They and ε are means over polarisations. The film is free-standing and has that mean ε, and the sunlight is AM1.5G. The sphere is far smaller than the wavelength, and a value for a range is a mean over photon energy.", "The lowest plasmon is taken as the first energy at which ε₁ rises through zero with an ε₂ under 2, or under 5 if that zero is sharp."], "values": {"unscreened_plasma_energy_of_free_electrons_eV": 5.6, "least_unscreened_plasma_energy_over_polarisations_eV": 5.35, "polarisation_of_plasmon_and_onset": "along c", "lowest_plasmon_eV": null, "interband_onset_eV": null, "reflectance_percent": {"450 nm": 61, "550 nm": 66, "633 nm": 68, "650 nm": 68}, "permittivity_at_633_nm": {"ε1": -13, "ε2": 19}, "interband_ε2": {"0.5 eV": 108, "0.75 eV": 59, "1 eV": 40, "1.25 eV": 30, "1.5 eV": 24, "2 eV": 18, "3 eV": 10, "5 eV": 5.6}, "plasmonic_quality_−ε1/ε2_at_633_nm": 0.66, "colour_CIELAB": {"L*": 85, "a*": 0, "b*": 5, "C*": 5}, "sunlight_absorbed_by_an_opaque_piece_percent": 28, "daylight_through_a_10_nm_film_percent": 24, "width_of_hyperbolic_range_eV": 0.0, "absorption_of_a_small_sphere_in_water_um2_per_um3": {"400 to 700 nm": 18, "700 to 1350 nm": 3.6}, "mean_interband_ε2_from_800_to_2500_nm": 47}, "structure": {"cell": {"a": 8.187, "c": 3.903}, "sites": [["Pd", "8h", 0.3378, 0.3378, 0], ["Pd", "8i", 0.3278, 0, 0], ["Si", "2a", 0, 0, 0]], "relaxed_in": "r²SCAN", "starting_structure": "a calculated one from the Alexandria database"}, "ground_state": {"method": "r²SCAN", "program": "dft", "energy_above_hull_meV_per_atom": 83, "magnetic_order": "none"}, "notes_on_the_results": {"notes": ["The free electrons' plasma energy is 5.60 eV (5.3 across c and 6.1 along c). The plasmon is given for light polarised along c, where the crystal conducts best. That polarisation's ε₁ first rises through zero at 7.50 eV, but with an ε₂ of 2.6 that is too damped to count as a plasmon. With such a loss a zero counts only if its width is under a fifth of its energy, and this one's width is 3.68 eV. That polarisation has no plasmon up to 24 eV.", "For light polarised along c, the ε₂ of the transitions between bands is already over 1 at 0.3 eV, the lowest energy that is looked at, so no onset is given.", "At 633 nm, depending on the polarisation, it reflects 67% across c and 71% along c, a contrast of 4 points.", "The absorption of a small sphere of it in water has no strong, clear peak between 0.5 and 5 eV, but rises to 88 μm² per μm³ by 5 eV. The sphere's plasmon needs ε₁ near −3.5 and a small ε₂.", "From 7.39 eV to 7.49 eV, ε₁ is negative for one polarisation and positive for another. But to count as hyperbolic it has to be larger in size than ε₂ in both, and no such range is 0.05 eV wide. Within that stretch it comes nearest at 7.45 eV, where ε is 0.11 + 2.9i across c and −0.09 + 2.6i along c."]}, "run_times": {"this_property": ["r²SCAN single point with independent-particle optics (9 atoms, 648 k-points, 81 empty bands): 40 min on 4 vCPUs (AMD EPYC)."]}}